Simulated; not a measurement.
{"formula": "Sr3SbP", "space_group": "Pnma", "property": "electric field gradients and quadrupole couplings", "method": {"name": "r²SCAN+rVV10", "program": "dft", "known_error": "In our tests on 74 crystals, 83 quadrupole couplings of various elements lay typically 10% from the measured ones, and within 25% four times in five, though small ones can be far off."}, "notes": ["The gradients are for atoms at rest. Vzz is the tensor's principal value of largest size. A coupling is the size of eQVzz/h, for the isotope's tabulated quadrupole moment Q (Stone, IAEA, INDC(NDS)-0833, 2021). A site's number counts its element's sites in the structure's order.", "Spin–orbit coupling is left out, which can move the gradients at and beside Sb. In our tests it moved some heavy elements' by next to nothing, and Bi's in Bi₂Se₃ by over half.", "The remaining notes are on the crystal's structure and ground state.", "The gap in r²SCAN+rVV10 is typically 20 to 30% too narrow, by our tests."], "caution": "Some of these results are doubtful; see the notes after them.", "structure": {"cell": {"a": 8.293, "b": 11.159, "c": 7.808}, "sites": [["Sr", "4c", 0.0502, 0.25, 0.117], ["Sr", "8d", 0.1942, 0.0588, 0.6906], ["Sb", "4c", 0.428, 0.25, 0.9783], ["P", "4a", 0, 0, 0]], "relaxed_in": "r²SCAN+rVV10", "starting_structure": "a guess, made by putting other elements into another crystal's structure, and relaxing or resizing it with learned potentials"}, "values": {"sites": {"Sr1": {"Vzz_1e21_V_per_m2": -9.44, "asymmetry": 0.96, "isotope": "87Sr", "quadrupole_coupling_size_MHz": 69.6, "highest_NQR_line_MHz": 10.7}, "Sr2": {"Vzz_1e21_V_per_m2": -10.2, "asymmetry": 0.27, "isotope": "87Sr", "quadrupole_coupling_size_MHz": 75.2, "highest_NQR_line_MHz": 12.5}, "Sb": {"Vzz_1e21_V_per_m2": -5.02, "asymmetry": 0.27, "Vzz_axis": "at 21° to its shortest bond (to Sr)", "isotope": "121Sb", "quadrupole_coupling_size_MHz": 65.9, "highest_NQR_line_MHz": 19.5}, "P": {"Vzz_1e21_V_per_m2": 1.73, "asymmetry": 0.87}}}, "ground_state": {"method": "r²SCAN+rVV10", "program": "dft", "energy_above_hull_meV_per_atom": 0, "magnetic_order": "none"}, "notes_on_the_results": {"notes": ["By Löwdin's projections, Sb's p orbital along the axis of Vzz holds 1.37 electrons, and the two across it 1.35 each on average. These counts move charge from anions to cations, so they compare only between sites with like neighbours, and to about 0.03 electron. In our tests an imbalance of under 0.2 electron followed the gradient poorly.", "Where the asymmetry is near 1, Vzz's sign and axis say little.", "The remaining notes are on the crystal's structure and ground state.", "Learned potentials relaxed some other structures of this formula and put them higher, and DFT didn't calculate them, so one may still be lower."]}, "run_times": {"this_property": ["r²SCAN+rVV10 single point with electric field gradients (20 atoms, 72 k-points): 17 s on 16 vCPUs (AMD EPYC).", "r²SCAN+rVV10 single point (20 atoms, 72 k-points): 22 s on 16 vCPUs (AMD EPYC).", "Together these used 10 vCPU-minutes."]}}